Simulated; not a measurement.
{"formula": "Sr3Al2N4", "space_group": "Pnna", "property": "effective masses", "method": {"name": "r²SCAN without spin–orbit coupling or phonons, as the bare bands' conductivity masses, averaged over each edge's carriers at 300 K", "program": "The DFT code and BoltzTraP2 26.3.1", "known_error": "We have no test on bands as narrow as its holes', whose masses depend strongly on the functional, and whose real carriers often hop as small polarons, while in our tests the electrons' masses of 12 semiconductors were 8% off HSE06's."}, "notes": ["A carrier's mass is the harmonic mean over directions.", "The distance to the next band is the least at one k-point, among the states within 0.1 eV of the edge.", "Coordinates of k are in the reciprocal axes of the conventional cell.", "The remaining notes are on the crystal's structure and ground state.", "The gap in r²SCAN is typically 20 to 30% too narrow, by our tests."], "caution": "The crystal's structure or ground state is in some doubt; see the notes after the results.", "structure": {"cell": {"a": 5.908, "b": 9.981, "c": 9.565}, "sites": [["Sr", "4c", 0.25, 0, 0.0949], ["Sr", "8e", 0.1167, 0.1551, 0.4151], ["Al", "4c", 0.25, 0, 0.77], ["Al", "4d", 0.6697, 0.25, 0.25], ["N", "8e", 0.0205, 0.0973, 0.6703], ["N", "8e", 0.132, 0.646, 0.6283]], "relaxed_in": "r²SCAN", "starting_structure": "a calculated one from the Materials Project"}, "values": {"electron_mass_mₑ": 0.39, "electron_masses_by_direction_mₑ": {"along b": 0.33, "along a": 0.42, "along c": 0.43}, "electron_density_of_states_mass_mₑ": 0.38, "effective_density_of_conduction_states_at_300_K_per_cm3": 5.8e+18, "conduction_bottom_at": "Γ", "distance_to_the_next_conduction_band_eV": 0.64, "hole_mass_mₑ": 3.9, "hole_masses_by_direction_mₑ": {"along c": 2.3, "along a": 4.9, "along b": 7.9}, "hole_density_of_states_mass_mₑ": 7.2, "effective_density_of_valence_states_at_300_K_per_cm3": 4.8e+20, "valence_top_at": "near k = (0, 0, 0.33)", "distance_to_the_next_valence_band_eV": 0.0}, "ground_state": {"method": "r²SCAN", "program": "dft", "energy_above_hull_meV_per_atom": 0, "magnetic_order": "none"}, "notes_on_the_results": {"notes": ["The remaining notes are on the crystal's structure and ground state.", "Learned potentials relaxed some other structures of this formula and put them higher, and DFT didn't calculate them, so one may still be lower."]}, "run_times": {"this_property": ["r²SCAN single point with band energies, 6 runs (36 atoms, 16 k-points): from 14 s (bands at 24 k-points) to 56 s (bands at 320 k-points) on 16 vCPUs (AMD EPYC), summing to 3.4 min.", "r²SCAN single point with band energies (36 atoms, 16 k-points, bands at 1 k-point): 21 s on 4 vCPUs (AMD EPYC).", "BoltzTraP2, band interpolation and Boltzmann transport (36 atoms, 9 bands, 461 irreducible k-points): 10 s on 4 vCPUs (AMD EPYC).", "Together these used 56 vCPU-minutes."]}}